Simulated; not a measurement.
{"formula": "Cd2Zn2Te3Se", "space_group": "C2", "property": "second-order optical susceptibility", "method": {"name": "r²SCAN perturbation theory to third order, for the electrons at low frequency with the ions held, on the structure from r²SCAN+rVV10", "program": "The DFT code, with our own scripts for the figures over directions", "known_error": "In our tests on CdTe, ZnGeP₂, GaAs and ZnO, whose gaps in r²SCAN are under 1.5 eV, the largest entries were 1.2, 1.2, 1.35 and 3.2 times those measured with infrared light (ZnO's by Zu et al., arXiv:2304.14532), and a smaller entry was far rougher."}, "notes": ["The response has local fields but no excitons, and keeps r²SCAN's own gap, which is about 1.4 eV on its k-mesh, though a mesh can miss the band edges.", "d is half of χ⁽²⁾, in Voigt's notation with x along a, y along b and z normal to both. Symmetry, and Kleinman's at low frequency, gives the entries that aren't listed, and all change sign in the inverted crystal.", "A powder's d is Kurtz and Perry's root mean square over orientations, which ignores phase matching. The largest d is a size, without its sign.", "The values leave out spin–orbit coupling.", "The remaining notes are on the crystal's structure and ground state.", "The gap in r²SCAN+rVV10 is typically 20 to 30% too narrow, by our tests.", "With spin–orbit coupling a gap in r²SCAN+rVV10 is usually too narrow, so it needn't be nearer the real one than the gap without."], "structure": {"cell": {"a": 13.68, "b": 6.223, "c": 6.215, "beta": 116.54}, "sites": [["Cd", "4c", 0.1208, 0, 0.8609], ["Zn", "4c", 0.12, 0.4766, 0.3829], ["Te", "2a", 0, 0.711, 0], ["Te", "4c", 0.2501, 0.2364, 0.2751], ["Se", "2b", 0, 0.2624, 0.5]], "relaxed_in": "r²SCAN+rVV10", "starting_structure": "a calculated one from the Open Quantum Materials Database"}, "values": {"powder_d_pm_per_V": 44.0, "largest_d_with_pump_and_harmonic_polarised_alike_pm_per_V": 63.1, "light_polarised_for_that_d": "at θ = 39° from z and φ = 66° from x", "d_pm_per_V": {"d23": 44.1, "d16": -39.2, "d14": 31.1, "d22": 1.47}, "refractive_indices_for_light_polarised": {"at θ = 85° from z and φ = 180° from x": 2.713, "at θ = 5° from z and φ = 0° from x": 2.741, "along b": 2.741}, "miller_ratio_pm_per_V": 0.163}, "ground_state": {"method": "r²SCAN+rVV10", "program": "dft", "energy_above_hull_meV_per_atom": 23, "magnetic_order": "none"}, "notes_on_the_results": {"notes": ["Miller's ratio is the powder's d over the cube of the mean linear susceptibility. The run bounds its own numerical error at 0.05 pm/V in an entry of d."]}, "run_times": {"this_property": ["r²SCAN DFPT Raman tensors and χ⁽²⁾ with their ground state (8 atoms, 4×4×4 k-mesh, 9×9×9 k-mesh for the density and further k-points of its own for the field's response): 15 min on 16 vCPUs (AMD EPYC)."]}}